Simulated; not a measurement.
{"formula": "CaMg2Pd3", "space_group": "P4/mmm", "property": "relaxed structure and formation energy", "method": {"name": "r²SCAN", "program": "dft", "known_error": "On alloys and other crystals with few anions or none in our tests, it missed measured formation enthalpies by 0.05 eV per atom and volumes by 1.5% on average. Its competing phases and elements may have used any of our builds. Put on one zero, their energies agreed within 0.13 meV per atom in nine of ten, but about one magnetic run in fifty ended in another state."}, "notes": ["A learned potential took the relaxation's first steps, and DFT finished it. No distortion of lower symmetry was looked for, except any that an order of spins or orbitals brings, so the crystal may be unstable against one.", "The hull is built from a list of measured and predicted phases of these elements, in the same method. Most of those were relaxed by a learned potential and then loosely by DFT, which in a few left the potential's cell as it was.", "In our tests the cohesive energies of 22 transition metals missed by 0.4 eV per atom on average, and a compound carries its elements' errors in proportion.", "The states at the Fermi level are averaged over about 0.1 eV.", "A label such as Pd1 counts that element's sites, in the structure's order.", "The formation energy is relative to fcc Ca, hcp Mg and fcc Pd (ferromagnetic in r²SCAN, unlike the real metal; the moments lower that metal by about 10 meV per Pd atom).", "Our list of phases has no other structure of this formula, so none was compared."], "structure": {"cell": {"a": 3.245, "c": 10.004}, "sites": [["Ca", "1a", 0, 0, 0], ["Mg", "2g", 0, 0, 0.3454], ["Pd", "1d", 0.5, 0.5, 0.5], ["Pd", "2h", 0.5, 0.5, 0.1969]], "relaxed_in": "r²SCAN", "before_relaxation": {"source": "a calculated one from the Alexandria database", "space_group": "P4/mmm", "cell": {"a": 3.332, "c": 9.724}, "sites": [["Ca", "1a", 0, 0, 0], ["Mg", "2g", 0, 0, 0.3437], ["Pd", "1d", 0.5, 0.5, 0.5], ["Pd", "2h", 0.5, 0.5, 0.1952]]}}, "values": {"formation_energy_eV_per_atom": -0.66, "energy_above_hull_meV_per_atom": 42, "cohesive_energy_eV_per_atom": 3.63, "band_gap_eV": 0.0, "states_at_fermi_level_per_eV_per_atom": 0.36, "unenhanced_sommerfeld_coefficient_mJ_per_K2_per_mol_of_atoms": 0.85, "density_g_per_cm3": 6.43, "volume_Å3_per_atom": 17.55, "magnetic_order": "none", "dimensions_of_bonding": 3, "is_polar": false, "nearest_neighbours_Å": {"Mg–Pd": 2.73, "Ca–Pd": 3.02}, "neighbours": {"Ca": "8 Pd at 3.02 Å and 4 Ca at 3.24 Å", "Mg": "8 Pd (4 at 2.73 and 4 at 2.77 Å) and 1 Mg at 3.09 Å", "Pd1": "8 Mg at 2.77 Å and 6 Pd (2 at 3.03 and 4 at 3.24 Å)", "Pd2": "4 Mg at 2.73 Å, 4 Ca at 3.02 Å and 5 Pd (1 at 3.03 and 4 at 3.24 Å)"}, "shortest_distances_of_other_pairs_Å": {"Ca–Mg": 3.46}, "lowest_mixture_of_other_formulas": [{"formula": "MgPd", "space_group": "Pm-3m", "share_of_atoms": 0.5, "formation_energy_eV_per_atom": -0.717, "structure_is_from": "the Materials Project"}, {"formula": "Ca2MgPd3", "space_group": "R-3m", "share_of_atoms": 0.5, "formation_energy_eV_per_atom": -0.687, "structure_is_from": "Alexandria"}], "energy_above_that_mixture_meV_per_atom": 42}, "notes_on_the_results": {"notes": ["No lower state came from starting with parallel spins."]}, "run_times": {"relaxation_and_ground_state": ["The learned potential PET-MAD, first guess at the structure, which DFT may not use (6 atoms): 15 s on 4 vCPUs (AMD EPYC).", "r²SCAN single point, 5 runs (6 atoms): from 8 s (288 k-points, spin-polarised, light settings) to 14 s (864 k-points) on 4 vCPUs (AMD EPYC), summing to 52 s.", "r²SCAN relaxation (6 atoms, 384 k-points, 4 steps): 12 s on 4 vCPUs (AMD EPYC).", "r²SCAN single point with band energies (6 atoms, 432 k-points, bands at 205 k-points): 18 s on 4 vCPUs (AMD EPYC).", "Together these used 6.5 vCPU-minutes."]}}